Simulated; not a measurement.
{"material": "amorphous Si₈₀Al₂₀ oxide", "nominal_atomic_percent": {"Al": 6.9, "O": 65.52, "Si": 27.59}, "how_its_cells_were_made": "The learned potential PET-MAD-S 1.6 cooled 6 melts of about 100 atoms (starting temperature 4100 to 4400 K) at 90 to 97 K/ps, with its pressure corrected to DFT's, to 45% of their starting temperature, and then to 300 K in a few ps. VASP, in r²SCAN+rVV10 without spin, then relaxed each glass's atoms and volume at 0 K. Springs kept the hot anions from pairing. So fast a quench leaves more disorder than a real glass has, and the composition may really crystallise or unmix.", "cell": "Number 3 of 6. One cell's values scatter about the glass's.", "atoms_in_the_cell": {"Al": 6, "O": 65, "Si": 28}, "structure": {"method": "A learned potential's quench, last relaxed in r²SCAN+rVV10 by our DFT code.", "cubic_cell_side_angstrom": 11.279, "positions_angstrom": {"Al": [[7.69, 10.2, 8.64], [6.63, 7.89, 4.29], [3.46, 11.23, 1.35], [1.28, 7.1, 9.61], [0.94, 3.71, 9.27], [4.77, 9.92, 3.77]], "O": [[7.6, 0.66, 3.06], [8.16, 7.64, 3.52], [9.09, 2.08, 4.72], [6.41, 9.74, 9.72], [3.75, 2.78, 7.54], [2.65, 0.96, 5.96], [0.25, 11.14, 8.65], [9.7, 8.27, 1.32], [9.15, 10.36, 5.03], [7.85, 2.39, 10.66], [1.11, 5.7, 4.51], [8.81, 5.88, 1.73], [4.53, 5.4, 9.9], [4.15, 10.18, 5.36], [11.27, 3.3, 4.41], [4.84, 6.36, 1.16], [1.91, 5.26, 9.06], [10.62, 4.24, 8.89], [3.48, 4.31, 0.7], [7.11, 7.73, 1.15], [3.09, 1.92, 1.32], [8.16, 3.4, 1.8], [1.2, 2.31, 7.7], [6.92, 10.6, 0.89], [6.0, 7.03, 5.63], [11.17, 9.25, 6.22], [10.01, 1.9, 8.01], [3.54, 6.55, 4.95], [9.74, 4.03, 6.44], [7.78, 0.65, 8.66], [4.16, 5.92, 7.4], [2.29, 3.58, 5.52], [0.52, 8.51, 8.63], [1.15, 2.7, 10.66], [4.9, 8.85, 0.48], [7.44, 9.63, 7.01], [4.6, 11.23, 11.27], [1.6, 7.31, 6.58], [6.12, 1.88, 1.29], [0.4, 7.17, 11.07], [1.97, 3.82, 2.85], [5.13, 4.58, 5.36], [9.32, 9.61, 8.95], [5.75, 2.22, 9.08], [0.36, 10.42, 3.89], [6.17, 4.28, 0.28], [7.13, 0.62, 5.65], [5.27, 8.24, 3.04], [4.3, 0.24, 7.81], [4.51, 3.5, 3.02], [2.94, 7.45, 9.27], [6.58, 9.64, 4.53], [2.91, 10.17, 2.78], [2.32, 9.87, 7.16], [6.64, 5.09, 3.18], [11.17, 0.54, 6.09], [1.78, 8.27, 4.17], [0.91, 8.82, 1.8], [1.98, 0.11, 0.29], [9.06, 4.62, 4.0], [8.0, 3.36, 8.31], [6.58, 2.74, 4.34], [5.04, 11.26, 2.63], [11.1, 9.7, 10.88], [3.29, 1.74, 9.83]], "Si": [[3.28, 3.4, 2.01], [1.15, 8.78, 7.09], [2.5, 2.42, 6.6], [1.36, 4.12, 4.3], [9.77, 3.51, 4.91], [6.46, 0.45, 1.94], [8.48, 7.45, 1.96], [3.48, 6.0, 8.85], [8.18, 4.75, 2.67], [11.15, 8.45, 0.63], [3.43, 10.91, 6.56], [2.26, 1.6, 11.06], [5.7, 4.01, 3.98], [4.79, 5.09, 0.18], [10.82, 9.82, 9.31], [5.74, 10.11, 11.09], [4.33, 1.67, 8.61], [2.0, 6.95, 5.03], [5.53, 7.77, 1.46], [1.47, 9.47, 3.14], [10.74, 10.48, 5.25], [4.76, 6.06, 5.9], [0.0, 1.07, 7.6], [7.36, 2.09, 9.13], [7.6, 10.34, 5.63], [9.57, 3.47, 7.94], [7.09, 3.0, 0.65], [7.61, 1.53, 4.42]]}}, "density": {"method": "The volume that VASP's r²SCAN+rVV10 gave after the learned potential's quench.", "known_error": "It was 4% from the measured density (root mean square) in 45 oxide glasses and dense films.", "g_per_cm3": 2.3}, "thermal_conductivity": {"method": "Calculated by the harmonic theory of Allen and Feldman, in r²SCAN+rVV10 without spin, by our plane-wave PAW DFT code. That relaxed the cell's atoms again at its volume, to 0.003 eV/Å, and found its force constants by perturbation theory, at 500 eV and Γ. They were interpolated to 4×4×4 wavevectors, with the long-ranged forces of the Born charges. A mode's diffusivity sums its couplings to the others by the heat flux, and we gave that sum's delta function a Gaussian's standard deviation of 1.5 meV, which is four spacings of the lower half of the modes. The modes have Bose–Einstein statistics, and the structure is frozen at every temperature. Anharmonicity, the long free paths of sound waves, any electrons' heat and a film's interfaces are left out.", "known_error": "It usually reads low, and it failed its check on films. For about 55 bulk oxide glasses at room temperature, it gave a median 0.8 of the measured value, and 0.65 to 1.1 for eight in ten. About a quarter of those were measured as diffusivities, which we multiplied by our own heat capacities. For 19 oxide and nitride films the median was 0.8 too, but that range was 0.5 to 1.6, and it predicted the changes between one laboratory's films no better than assuming none. In–Zn and In–Ga–Zn oxides read 0.45 to 0.75, and no oxide of Hf or Zr could be checked. Other temperatures are nearly unchecked, and the cold values can be much lower still, as Si₃N₄'s was at 100 K.", "at_300_k_w_per_m_k": 0.938, "along_x_y_and_z_at_300_k_w_per_m_k": [0.935, 0.833, 1.04], "by_temperature_w_per_m_k": {"100 K": 0.457, "150 K": 0.644, "200 K": 0.774, "250 K": 0.867, "300 K": 0.938, "400 K": 1.03, "500 K": 1.09, "600 K": 1.13}}, "dielectric_response": {"method": "Perturbation theory in r²SCAN+rVV10 by our DFT code, on a shifted 2×2×2 mesh, with the ions' part from the harmonic modes at Γ. One soft mode can dominate that part in a cell.", "known_error": "These weren't themselves checked against measurements. In 356 oxide cells both constants were a median 2% above those of a method in VASP, whose static constant erred by about 25% against measured oxides. That one was 1.6 to 1.8 times too high for five of nine films with much La or Zr, and only 0.4 to 0.6 of the four highest measured constants, those of Nb₂O₅, SrTa₂O₆, LaLuO₃ and a bismuth borate.", "electronic_dielectric_constant": 2.21, "static_dielectric_constant": 4.37, "mean_born_charges_e": {"Al": 2.7, "O": -1.62, "Si": 3.19}}, "run_times": ["r²SCAN+rVV10 relaxation, perturbation theory with a field and Allen–Feldman sums in our DFT code (99 atoms): 435 s on 16 vCPUs (AMD EPYC)."]}